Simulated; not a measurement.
{"series": "Core levels after adsorption of water and the alcohols, ROH, on bare Rh(111)", "what_changes": "the group R", "about": "These values are gathered from the members' own records, and the series may have further members that aren't given here. A pair of members is compared in the methods that have both. The methods disagree on it if two put it in opposite orders, each by more than any stated margin, and it's otherwise too close to tell if one is within that margin. Signs are counted likewise. A percentage is null where the mean size is within the margin. Agreement between methods doesn't show that they're right.", "quantities": [{"quantity": "O 1s binding energy from the Fermi level, in eV", "methods_and_checks": ["Plane-wave PAW DFT in VASP 6.6.1, as the difference of total energies with and without a core hole, corrected on a surface for the hole's periodic images. Each functional takes the same structure, which r²SCAN+rVV10 in our DFT code relaxed, mostly from a learned potential's proposal. Each element's binding energies are tied to one measured line, so the functionals' agreement on their size shows little, and it's their changes between members that test them. The runs have a frozen core, and on our test molecules r²SCAN's 2p shifts of Al, Si, P and S were on average 6 to 7% larger than all-electron PySCF's, by up to 0.6 eV, and some metals' were off by as large a share or more. A small shift whose initial- and final-state parts nearly cancel can be off by a larger one. A member with unlike atoms of an element gives the sort that its note names. Unless the quantity names an element, that atom can be of another element from one member to the next, as the one that binds comes first. Outside metals each face has its own zero, its vacuum level, so a change of binding energy between faces includes that of their potentials, and spectra wouldn't show it as it stands. Members can differ in their site and coverage, and their own records have the known errors."], "members": [{"member": "H2O", "note": "1s of O in H2O, bonded to 2 H, and to Rh of the surface", "r²SCAN": 533.15, "RPBE": 533.07, "PBEsol": 533.0}, {"member": "MeOH", "note": "1s of O in MeOH, bonded to H and C, and to Rh of the surface", "r²SCAN": 533.0, "RPBE": 532.96, "PBEsol": 532.93}, {"member": "EtOH", "note": "1s of O in EtOH, bonded to H and C, and to Rh of the surface", "r²SCAN": 532.75, "RPBE": 532.74, "PBEsol": 532.69}, {"member": "iPrOH", "note": "1s of O in iPrOH, bonded to H and C, and to Rh of the surface", "r²SCAN": 532.65, "RPBE": 532.62, "PBEsol": 532.59}, {"member": "tBuOH", "note": "1s of O in tBuOH, bonded to H and C, and to Rh of the surface; its sort is unchecked against measurements", "r²SCAN": 532.61, "RPBE": 532.57, "PBEsol": 532.56}], "agreement": {"margin": 0.1, "all methods": {"on_each_member's_sign": {"agree": 5, "disagree": 0}, "on_each_pair's_order": {"agree": 7, "disagree": 0, "too_close_to_tell": 3}}, "RPBE against r²SCAN": {"on_each_member's_sign": {"agree": 5, "disagree": 0}, "on_each_pair's_order": {"agree": 8, "disagree": 0, "too_close_to_tell": 2}, "mean_difference": -0.04, "mean_absolute_difference_as_percent_of_the_mean_size": 0.0, "mean_absolute_difference_in_changes_between_members_as_percent_of_their_mean_size": 10.5}, "PBEsol against r²SCAN": {"on_each_member's_sign": {"agree": 5, "disagree": 0}, "on_each_pair's_order": {"agree": 7, "disagree": 0, "too_close_to_tell": 3}, "mean_difference": -0.078, "mean_absolute_difference_as_percent_of_the_mean_size": 0.0, "mean_absolute_difference_in_changes_between_members_as_percent_of_their_mean_size": 14.7}}}, {"quantity": "shift of the named atom's line from the free molecule's, in eV", "methods_and_checks": ["Plane-wave PAW DFT in VASP 6.6.1, as the difference of total energies with and without a core hole, corrected on a surface for the hole's periodic images. Each functional takes the same structure, which r²SCAN+rVV10 in our DFT code relaxed, mostly from a learned potential's proposal. Each element's binding energies are tied to one measured line, so the functionals' agreement on their size shows little, and it's their changes between members that test them. The runs have a frozen core, and on our test molecules r²SCAN's 2p shifts of Al, Si, P and S were on average 6 to 7% larger than all-electron PySCF's, by up to 0.6 eV, and some metals' were off by as large a share or more. A small shift whose initial- and final-state parts nearly cancel can be off by a larger one. A member with unlike atoms of an element gives the sort that its note names. Unless the quantity names an element, that atom can be of another element from one member to the next, as the one that binds comes first. Outside metals each face has its own zero, its vacuum level, so a change of binding energy between faces includes that of their potentials, and spectra wouldn't show it as it stands. Members can differ in their site and coverage, and their own records have the known errors."], "members": [{"member": "H2O", "note": "1s of O in H2O, bonded to 2 H, and to Rh of the surface; counted from free H2O's O bonded to 2 H", "r²SCAN": -1.61, "RPBE": -1.86, "PBEsol": -1.61}, {"member": "MeOH", "note": "1s of O in MeOH, bonded to H and C, and to Rh of the surface; counted from free MeOH's O bonded to H and C", "r²SCAN": -0.97, "RPBE": -1.16, "PBEsol": -0.96}, {"member": "EtOH", "note": "1s of O in EtOH, bonded to H and C, and to Rh of the surface; counted from free EtOH's O bonded to H and C", "r²SCAN": -0.88, "RPBE": -1.03, "PBEsol": -0.86}, {"member": "iPrOH", "note": "1s of O in iPrOH, bonded to H and C, and to Rh of the surface; counted from free iPrOH's O bonded to H and C", "r²SCAN": -0.71, "RPBE": -0.87, "PBEsol": -0.69}, {"member": "tBuOH", "note": "1s of O in tBuOH, bonded to H and C, and to Rh of the surface; counted from free tBuOH's O bonded to H and C; its sort is unchecked against measurements", "r²SCAN": -0.53, "RPBE": -0.69, "PBEsol": -0.5}], "agreement": {"margin": 0.1, "all methods": {"on_each_member's_sign": {"agree": 5, "disagree": 0}, "on_each_pair's_order": {"agree": 9, "disagree": 0, "too_close_to_tell": 1}}, "RPBE against r²SCAN": {"on_each_member's_sign": {"agree": 5, "disagree": 0}, "on_each_pair's_order": {"agree": 9, "disagree": 0, "too_close_to_tell": 1}, "mean_difference": -0.182, "mean_absolute_difference_as_percent_of_the_mean_size": 19.4, "mean_absolute_difference_in_changes_between_members_as_percent_of_their_mean_size": 9.5}, "PBEsol against r²SCAN": {"on_each_member's_sign": {"agree": 5, "disagree": 0}, "on_each_pair's_order": {"agree": 9, "disagree": 0, "too_close_to_tell": 1}, "mean_difference": 0.016, "mean_absolute_difference_as_percent_of_the_mean_size": 1.7, "mean_absolute_difference_in_changes_between_members_as_percent_of_their_mean_size": 2.9}}}, {"quantity": "shift from the substrate's own line, of a surface atom that the species has changed, in eV", "methods_and_checks": ["Plane-wave PAW DFT in VASP 6.6.1, as the difference of total energies with and without a core hole, corrected on a surface for the hole's periodic images. Each functional takes the same structure, which r²SCAN+rVV10 in our DFT code relaxed, mostly from a learned potential's proposal. Each element's binding energies are tied to one measured line, so the functionals' agreement on their size shows little, and it's their changes between members that test them. The runs have a frozen core, and on our test molecules r²SCAN's 2p shifts of Al, Si, P and S were on average 6 to 7% larger than all-electron PySCF's, by up to 0.6 eV, and some metals' were off by as large a share or more. A small shift whose initial- and final-state parts nearly cancel can be off by a larger one. A member with unlike atoms of an element gives the sort that its note names. Unless the quantity names an element, that atom can be of another element from one member to the next, as the one that binds comes first. Outside metals each face has its own zero, its vacuum level, so a change of binding energy between faces includes that of their potentials, and spectra wouldn't show it as it stands. Members can differ in their site and coverage, and their own records have the known errors."], "members": [{"member": "H2O", "note": "3d5/2 of surface Rh bonded to 9 Rh, and to O of the species", "r²SCAN": -0.2, "RPBE": -0.24, "PBEsol": -0.22}, {"member": "MeOH", "note": "3d5/2 of surface Rh bonded to 9 Rh, and to O of the species", "r²SCAN": -0.17, "RPBE": -0.21, "PBEsol": -0.19}, {"member": "EtOH", "note": "3d5/2 of surface Rh bonded to 9 Rh, and to O of the species", "r²SCAN": -0.2, "RPBE": -0.23, "PBEsol": -0.21}, {"member": "iPrOH", "note": "3d5/2 of surface Rh bonded to 9 Rh, and to O of the species", "r²SCAN": -0.19, "RPBE": -0.22, "PBEsol": -0.2}, {"member": "tBuOH", "note": "3d5/2 of surface Rh bonded to 9 Rh, and to O of the species; its sort is unchecked against measurements", "r²SCAN": -0.22, "RPBE": -0.25, "PBEsol": -0.23}], "agreement": {"margin": 0.1, "all methods": {"on_each_member's_sign": {"agree": 5, "disagree": 0}, "on_each_pair's_order": {"agree": 0, "disagree": 0, "too_close_to_tell": 10}}, "RPBE against r²SCAN": {"on_each_member's_sign": {"agree": 5, "disagree": 0}, "on_each_pair's_order": {"agree": 0, "disagree": 0, "too_close_to_tell": 10}, "mean_difference": -0.034, "mean_absolute_difference_as_percent_of_the_mean_size": 17.3, "mean_absolute_difference_in_changes_between_members_as_percent_of_their_mean_size": null}, "PBEsol against r²SCAN": {"on_each_member's_sign": {"agree": 5, "disagree": 0}, "on_each_pair's_order": {"agree": 0, "disagree": 0, "too_close_to_tell": 10}, "mean_difference": -0.014, "mean_absolute_difference_as_percent_of_the_mean_size": 7.1, "mean_absolute_difference_in_changes_between_members_as_percent_of_their_mean_size": null}}}, {"quantity": "C 1s binding energy from the Fermi level, in eV", "methods_and_checks": ["Plane-wave PAW DFT in VASP 6.6.1, as the difference of total energies with and without a core hole, corrected on a surface for the hole's periodic images. Each functional takes the same structure, which r²SCAN+rVV10 in our DFT code relaxed, mostly from a learned potential's proposal. Each element's binding energies are tied to one measured line, so the functionals' agreement on their size shows little, and it's their changes between members that test them. The runs have a frozen core, and on our test molecules r²SCAN's 2p shifts of Al, Si, P and S were on average 6 to 7% larger than all-electron PySCF's, by up to 0.6 eV, and some metals' were off by as large a share or more. A small shift whose initial- and final-state parts nearly cancel can be off by a larger one. A member with unlike atoms of an element gives the sort that its note names. Unless the quantity names an element, that atom can be of another element from one member to the next, as the one that binds comes first. Outside metals each face has its own zero, its vacuum level, so a change of binding energy between faces includes that of their potentials, and spectra wouldn't show it as it stands. Members can differ in their site and coverage, and their own records have the known errors."], "members": [{"member": "MeOH", "note": "1s of C in MeOH, bonded to 3 H and O", "r²SCAN": 286.17, "RPBE": 286.09, "PBEsol": 285.93}, {"member": "EtOH", "note": "1s of C in EtOH, bonded to 2 H, O and C", "r²SCAN": 286.22, "RPBE": 286.18, "PBEsol": 286.03}, {"member": "iPrOH", "note": "1s of C in iPrOH, bonded to H, O and 2 C", "r²SCAN": 286.18, "RPBE": 286.12, "PBEsol": 286.04}, {"member": "tBuOH", "note": "1s of C in tBuOH, bonded to O and 3 C; its sort is unchecked against measurements", "r²SCAN": 286.71, "RPBE": 286.64, "PBEsol": 286.62}], "agreement": {"margin": 0.1, "all methods": {"on_each_member's_sign": {"agree": 4, "disagree": 0}, "on_each_pair's_order": {"agree": 3, "disagree": 0, "too_close_to_tell": 3}}, "RPBE against r²SCAN": {"on_each_member's_sign": {"agree": 4, "disagree": 0}, "on_each_pair's_order": {"agree": 3, "disagree": 0, "too_close_to_tell": 3}, "mean_difference": -0.0625, "mean_absolute_difference_as_percent_of_the_mean_size": 0.0, "mean_absolute_difference_in_changes_between_members_as_percent_of_their_mean_size": 7.8}, "PBEsol against r²SCAN": {"on_each_member's_sign": {"agree": 4, "disagree": 0}, "on_each_pair's_order": {"agree": 3, "disagree": 0, "too_close_to_tell": 3}, "mean_difference": -0.165, "mean_absolute_difference_as_percent_of_the_mean_size": 0.1, "mean_absolute_difference_in_changes_between_members_as_percent_of_their_mean_size": 30.1}}}]}